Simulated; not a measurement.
{"material": "amorphous SiO₂/largely crystalline HfO₂ with an oxide layer of W, at 10.9×10¹⁴ cations/cm²", "family": "thinner and thicker dipole layers between amorphous silica and largely crystalline hafnia", "design": {"dopant": "W", "codopant": null, "share": 50, "cations": 12}, "added_cations_1e14_per_cm2": {"W": 10.88}, "method": "Learned potentials made this structure. NEP89 quenched the two films, and PET-MAD relaxed them, and then, with every mass set to 25 u, melted the middle of the stack at 5000 K, held it at 3200 K for 4.5 ps, cooled it to 1400 K in 9 ps and then to 100 K, and relaxed it. r²SCAN at 500 eV (PAW, Γ point, dipole correction) then relaxed it for up to 12 steps, towards 0.12 eV/Å. Atoms tagged 0 stayed where the potentials put them, and those tagged 2 moved as one body. The undoped stacks' and crystalline oxides' values were calculated beforehand in the DFT code, with the same PAW files. A threshold shift is the vacuum step of a blank, which is the same stack with a layer of HfO₂, less this stack's. Each film's order is measured by the strongest Bragg peak of its outermost 12 cations, which is 1 in a perfect crystal. With only that many atoms, even a glass has a sizeable peak by chance. They are mostly atoms that are held during the melt, so either film can be less ordered nearer the layer. A cell counts only if a chain of bonds to oxygen joins the silica to the hafnia. By our own rule, a bond is within 1.25 times the sum of two covalent radii, or 3.1 Å for Ag, Cd, Hg, Tl, Pb, Bi and Po. This test wasn't applied to the blank's cells, or to those of the check against measurements. The blank's layer has as many cations as this one. What HSE06 adds to the blank is taken from a blank with eight.", "check_against_measurements": "At this dose the method failed its check. With La, Al and Y, mean shifts from the blank were 0.37 V off, where predicting no shift gives 0.29, though the three came out in the measured order. From the stack with no layer, which wasn't the check's zero, they were 0.20 V off. The measured values were interpolated or scaled from other doses, and the other elements and quantities are unchecked at this one. No measured shift was compared for W.", "limits": "There is no silicon channel, gate metal or fixed charge, and the layer was put at the interface by hand. The potentials have no explicit long-range electrostatics. PET-MAD's energies favour large dipoles more than r²SCAN's do, so it probably exaggerates differences between layers. The slab's free faces can set its gap. The melt's height is fixed by an assumed volume for each oxide, which the added thickness mostly repeats.", "zero_of_the_shifts": "The blank only adds HfO₂ to HfO₂, which should shift nothing, yet its vacuum step lies 0.41 ± 0.05 V from that of the stack with no layer, for an unknown cause. So the zero of these shifts is unsure by about that much, and those from the blank were mostly more negative than the measured ones. This layer's mean shift is negative from the blank and positive from the stack with no layer, so the calculation doesn't show which way it moves a threshold.", "threshold_shift_of_all_cells_V": {"mean": -0.392, "standard_error": 0.086, "cells": 108, "mean_from_the_stack_with_no_layer": 0.01}, "left_out_of_the_mean_because": "the gap was under 0.2 eV", "r2SCAN": {"vacuum_step_hafnia_less_silica_eV": -1.595, "slab_gap_eV": 0.055, "highest_filled_state_shares": {"Si": 0.06, "O": 0.93, "Hf": 0.0, "W": 0.01}, "lowest_empty_state_shares": {"Si": 0.01, "O": 0.39, "Hf": 0.01, "W": 0.59}, "threshold_shift_V": 0.079, "largest_force_left_eV_per_angstrom": 0.882, "dopants": {"W": {"effective_coordination_number": 4.65, "oxygen_bond_angstrom": 1.842, "share_of_its_oxygens_on_Si": 0.23, "share_of_its_oxygens_on_Hf": 0.34}}, "strongest_Bragg_peak_of_the_outermost": {"Hf": 1.0, "Si": 0.72}, "fewest_bonds_to_cut_to_part_the_films": 6, "Si_O_Si_bridges": 42, "oxygens_on_one_Si": 12, "O_O_bonds": 0}, "structure_from_the_learned_potentials": {"cell_angstrom": [10.5, 10.5, 33.0], "elements": "Si Si O O O Si O Si Si O O Si O O Si O O O O O O Si O O Si Si Si Si O O O Si O O O O Si O Si O O O O O Si O O O Si O O Si O Si O O Si O O O Si O Si O O O O O Si O Si O Hf O Hf O O O O O O O O O Hf Hf Hf Hf O O O O O O O Hf Hf Hf O O O O O Hf Hf O O O O Hf O Hf O O O Hf O Hf Hf O Hf O O Hf O O O O Hf Hf Hf O Hf O O O O O Hf O Hf O O O O W O O W O W W O O O O O O W W O O O O W O O O O O O O O W O O O O W O O O O O O O O O W W O W", "tags": "110100111011100001001011010000100110001000000011011111000101111100111011111111111121212121222112112221222221222212122122121212212121112121111222111111111111111111111111111111111111111111111111", "positions_angstrom": [[9.554, 5.474, 12.61], [5.735, 7.512, 9.696], [6.332, 1.3, 5.368], [2.847, 9.459, 18.901], [5.314, 8.679, 8.575], [4.929, 1.329, 6.221], [5.9, 4.636, 10.666], [7.383, 4.169, 10.611], [10.223, 2.693, 13.334], [9.841, 3.925, 7.095], [4.829, 1.881, 11.389], [8.687, 8.627, 17.851], [10.471, 2.344, 11.779], [1.359, 10.039, 5.614], [8.41, 9.022, 7.562], [3.289, 8.158, 5.795], [5.456, 6.79, 6.591], [8.408, 5.038, 11.616], [3.045, 9.826, 7.807], [9.927, 9.384, 7.133], [4.44, 6.719, 10.196], [8.284, 3.799, 7.556], [2.286, 1.728, 10.813], [7.372, 9.214, 17.138], [10.483, 0.13, 6.26], [10.469, 9.59, 11.015], [7.74, 1.018, 6.142], [6.879, 6.454, 7.286], [4.402, 2.863, 6.302], [0.426, 1.409, 7.13], [0.135, 0.409, 10.085], [3.821, 6.833, 6.574], [3.861, 0.31, 5.531], [6.504, 1.209, 13.164], [10.328, 4.295, 13.408], [8.003, 7.577, 6.957], [0.567, 2.962, 7.521], [3.082, 6.84, 8.052], [0.718, 1.906, 10.399], [7.867, 2.301, 7.129], [8.279, 9.181, 9.154], [9.19, 0.723, 5.388], [6.716, 6.516, 8.905], [3.444, 5.372, 5.947], [4.472, 10.071, 8.581], [1.948, 3.514, 6.947], [6.453, 0.263, 20.658], [4.008, 10.315, 10.102], [2.856, 9.693, 6.177], [4.424, 5.137, 15.436], [7.478, 2.661, 11.272], [3.439, 5.842, 9.266], [6.568, 8.183, 10.915], [7.224, 2.126, 14.254], [8.104, 3.951, 9.148], [0.556, 2.949, 9.139], [3.469, 4.04, 6.897], [8.78, 2.24, 13.908], [7.447, 10.14, 6.924], [8.949, 9.353, 11.55], [6.403, 1.533, 11.58], [3.335, 10.447, 12.599], [1.357, 7.044, 11.083], [0.662, 8.307, 10.29], [3.98, 4.497, 8.402], [5.157, 0.792, 7.755], [2.083, 5.882, 10.205], [6.798, 0.235, 10.71], [3.59, 0.888, 11.212], [7.414, 4.981, 6.861], [7.63, 9.367, 10.61], [0.748, 9.862, 12.454], [7.749, 6.6, 23.503], [4.964, 3.109, 17.173], [7.578, 1.13, 23.55], [4.264, 5.0, 21.982], [5.673, 0.112, 23.558], [0.791, 7.629, 18.873], [3.01, 6.815, 19.802], [0.205, 4.554, 18.734], [6.067, 5.336, 23.646], [9.246, 2.489, 23.821], [2.449, 9.506, 27.624], [6.103, 7.889, 23.949], [2.447, 2.822, 26.098], [2.639, 3.81, 22.305], [5.946, 8.071, 26.104], [4.695, 10.418, 19.352], [4.197, 6.668, 25.618], [6.034, 2.633, 23.907], [9.448, 9.502, 27.628], [7.697, 9.19, 25.811], [2.446, 1.446, 27.571], [9.488, 7.714, 23.95], [4.206, 2.466, 21.978], [4.199, 0.157, 27.196], [1.079, 5.856, 20.139], [9.319, 3.756, 22.333], [2.448, 6.696, 27.573], [0.697, 9.19, 25.808], [0.7, 6.669, 25.617], [5.297, 8.468, 19.232], [0.697, 3.94, 25.805], [5.947, 2.823, 26.098], [7.698, 0.156, 27.197], [2.445, 4.255, 27.625], [7.696, 6.67, 25.618], [2.411, 5.329, 23.624], [4.196, 1.419, 25.614], [7.698, 5.406, 27.197], [0.7, 1.418, 25.612], [9.448, 2.822, 26.098], [7.706, 2.293, 21.786], [5.949, 4.251, 27.627], [2.457, 10.405, 23.326], [4.197, 5.406, 27.199], [7.699, 1.418, 25.614], [6.086, 9.188, 22.197], [0.698, 5.406, 27.196], [9.448, 6.693, 27.571], [2.571, 8.901, 22.117], [4.198, 3.94, 25.81], [1.29, 7.168, 21.733], [9.448, 8.072, 26.102], [2.386, 7.832, 23.947], [4.201, 9.192, 25.807], [9.448, 1.442, 27.567], [2.501, 4.109, 20.022], [2.449, 8.072, 26.101], [3.922, 1.149, 23.504], [0.698, 0.157, 27.194], [3.314, 8.053, 14.52], [4.261, 6.414, 23.526], [1.024, 9.766, 20.72], [5.947, 9.5, 27.632], [3.717, 1.709, 19.177], [9.448, 4.253, 27.625], [2.558, 2.67, 23.933], [5.867, 3.784, 22.255], [9.425, 5.248, 23.592], [0.66, 6.52, 23.559], [5.949, 1.44, 27.565], [7.698, 3.94, 25.808], [5.945, 6.691, 27.573], [7.64, 3.448, 16.926], [3.097, 6.296, 15.101], [6.488, 5.799, 16.799], [2.307, 7.849, 12.162], [1.067, 9.395, 18.996], [7.917, 9.942, 22.716], [6.081, 4.21, 16.268], [4.439, 6.886, 18.763], [8.166, 7.64, 18.987], [4.597, 10.32, 17.129], [1.455, 6.093, 16.014], [9.634, 5.113, 16.388], [0.683, 4.262, 21.738], [4.305, 5.04, 18.423], [10.252, 6.737, 15.397], [0.5, 0.946, 15.962], [0.135, 6.38, 11.878], [6.025, 3.21, 20.066], [10.168, 2.415, 16.881], [3.879, 7.247, 17.121], [9.356, 3.893, 17.733], [6.897, 1.295, 15.635], [6.037, 6.163, 19.75], [4.328, 7.835, 22.154], [2.256, 3.268, 17.335], [6.561, 3.605, 14.527], [0.651, 7.938, 14.452], [9.112, 6.337, 14.002], [7.643, 4.873, 21.676], [2.209, 9.257, 13.438], [8.205, 4.961, 18.859], [8.745, 2.434, 19.236], [1.213, 0.265, 17.506], [6.434, 1.065, 18.376], [3.441, 3.382, 18.556], [5.769, 9.366, 14.862], [2.573, 5.636, 13.628], [7.373, 7.471, 21.645], [9.632, 6.126, 20.655], [4.118, 10.104, 21.286], [1.768, 10.281, 14.896], [9.439, 7.794, 16.612], [9.641, 10.494, 15.652], [9.664, 9.71, 18.495], [7.137, 1.851, 19.843], [6.132, 10.243, 16.263], [0.768, 2.058, 14.414], [7.818, 6.236, 20.158]]}, "structure_after_r2SCAN": {"cell_angstrom": [10.5, 10.5, 33.0], "elements": "Si Si O O O Si O Si Si O O Si O O Si O O O O O O Si O O Si Si Si Si O O O Si O O O O Si O Si O O O O O Si O O O Si O O Si O Si O O Si O O O Si O Si O O O O O Si O Si O Hf O Hf O O O O O O O O O Hf Hf Hf Hf O O O O O O O Hf Hf Hf O O O O O Hf Hf O O O O Hf O Hf O O O Hf O Hf Hf O Hf O O Hf O O O O Hf Hf Hf O Hf O O O O O Hf O Hf O O O O W O O W O W W O O O O O O W W O O O O W O O O O O O O O W O O O O W O O O O O O O O O W W O W", "tags": "110100111011100001001011010000100110001000000011011111000101111100111011111111111121212121222112112221222221222212122122121212212121112121111222111111111111111111111111111111111111111111111111", "positions_angstrom": [[9.693, 5.527, 12.543], [5.749, 7.512, 9.703], [6.332, 1.3, 5.368], [3.303, 9.3, 18.45], [5.314, 8.679, 8.575], [4.929, 1.329, 6.221], [6.032, 4.732, 10.854], [7.445, 4.168, 10.637], [10.448, 2.843, 13.327], [9.841, 3.925, 7.095], [4.93, 1.905, 11.379], [9.138, 8.488, 17.772], [10.644, 2.488, 11.776], [1.359, 10.039, 5.614], [8.41, 9.022, 7.562], [3.289, 8.158, 5.795], [5.456, 6.79, 6.591], [8.613, 4.938, 11.586], [3.045, 9.826, 7.807], [9.927, 9.384, 7.133], [4.445, 6.722, 10.191], [8.284, 3.799, 7.556], [2.374, 1.744, 10.774], [7.869, 9.164, 17.075], [10.483, 0.13, 6.26], [10.55, 9.594, 11.017], [7.74, 1.018, 6.142], [6.879, 6.454, 7.286], [4.402, 2.863, 6.302], [0.426, 1.409, 7.13], [0.161, 0.459, 10.155], [3.821, 6.833, 6.574], [3.861, 0.31, 5.531], [6.606, 1.389, 13.213], [10.619, 4.467, 13.403], [8.003, 7.577, 6.957], [0.567, 2.962, 7.521], [3.082, 6.84, 8.052], [0.795, 1.942, 10.401], [7.867, 2.301, 7.129], [8.279, 9.181, 9.154], [9.19, 0.723, 5.388], [6.716, 6.516, 8.905], [3.444, 5.372, 5.947], [4.472, 10.071, 8.581], [1.948, 3.514, 6.947], [6.973, 0.019, 20.404], [4.059, 10.333, 10.097], [2.856, 9.693, 6.177], [4.593, 5.019, 15.277], [7.597, 2.623, 11.201], [3.466, 5.84, 9.253], [6.603, 8.162, 10.92], [7.437, 2.276, 14.248], [8.104, 3.951, 9.148], [0.556, 2.949, 9.139], [3.469, 4.04, 6.897], [8.965, 2.483, 13.839], [7.447, 10.14, 6.924], [9.041, 9.285, 11.534], [6.5, 1.563, 11.609], [3.478, 10.453, 12.547], [1.433, 7.086, 10.972], [0.762, 8.372, 10.203], [3.98, 4.497, 8.402], [5.157, 0.792, 7.755], [2.088, 5.853, 10.154], [6.87, 0.195, 10.848], [3.687, 0.93, 11.187], [7.414, 4.981, 6.861], [7.684, 9.335, 10.639], [0.879, 9.81, 12.44], [8.264, 6.445, 23.398], [5.137, 2.75, 16.842], [8.099, 1.011, 23.391], [4.733, 4.826, 21.847], [6.182, -0.005, 23.309], [1.308, 7.467, 18.686], [3.593, 6.481, 19.41], [0.611, 4.446, 18.453], [6.559, 5.194, 23.492], [9.743, 2.384, 23.638], [2.981, 9.386, 27.478], [6.669, 7.774, 23.815], [2.979, 2.702, 25.952], [3.112, 3.644, 22.122], [6.478, 7.951, 25.958], [5.171, 10.165, 18.98], [4.729, 6.548, 25.472], [6.519, 2.49, 23.76], [9.98, 9.382, 27.482], [8.229, 9.07, 25.665], [2.978, 1.326, 27.424], [10.0, 7.588, 23.806], [4.689, 2.293, 21.812], [4.731, 0.037, 27.049], [1.557, 5.708, 19.919], [9.83, 3.621, 22.128], [2.979, 6.576, 27.427], [1.229, 9.069, 25.662], [1.232, 6.549, 25.471], [5.764, 8.231, 18.661], [1.229, 3.82, 25.659], [6.479, 2.703, 25.952], [8.23, 0.035, 27.05], [2.977, 4.134, 27.479], [8.228, 6.55, 25.471], [2.859, 5.172, 23.441], [4.728, 1.298, 25.468], [8.23, 5.286, 27.051], [1.232, 1.298, 25.466], [9.98, 2.702, 25.952], [8.147, 2.131, 21.617], [6.481, 4.131, 27.481], [3.109, 10.259, 23.027], [4.729, 5.286, 27.053], [8.231, 1.298, 25.468], [6.643, 9.046, 22.026], [1.23, 5.285, 27.05], [9.98, 6.573, 27.425], [3.162, 8.712, 21.876], [4.73, 3.82, 25.664], [1.882, 6.977, 21.513], [9.98, 7.952, 25.956], [2.907, 7.702, 23.772], [4.732, 9.072, 25.661], [9.979, 1.322, 27.421], [3.02, 3.924, 19.728], [2.98, 7.952, 25.955], [4.46, 1.068, 23.402], [1.23, 0.037, 27.048], [3.544, 7.999, 14.339], [4.739, 6.232, 23.387], [1.666, 9.605, 20.48], [6.479, 9.38, 27.486], [4.066, 1.4, 18.96], [9.98, 4.132, 27.479], [3.07, 2.549, 23.784], [6.35, 3.63, 22.095], [10.004, 5.125, 23.36], [1.188, 6.455, 23.403], [6.48, 1.32, 27.419], [8.23, 3.82, 25.662], [6.477, 6.571, 27.427], [7.726, 3.518, 17.032], [3.312, 6.186, 14.846], [6.48, 5.948, 16.889], [2.46, 7.851, 12.014], [1.559, 9.244, 18.761], [8.445, 9.827, 22.547], [6.185, 4.215, 16.404], [4.965, 6.642, 18.286], [8.588, 7.498, 18.889], [5.147, 10.143, 16.713], [1.682, 5.852, 15.749], [9.801, 4.968, 16.203], [1.184, 3.995, 21.446], [4.894, 4.639, 18.046], [10.491, 6.58, 15.222], [0.779, 0.874, 15.833], [0.199, 6.514, 11.816], [6.444, 3.029, 19.932], [10.314, 2.3, 16.733], [4.047, 6.982, 16.821], [9.668, 3.804, 17.612], [7.379, 1.303, 15.562], [6.498, 6.024, 19.633], [4.896, 7.648, 22.029], [2.496, 2.943, 17.135], [6.732, 3.682, 14.649], [0.904, 7.817, 14.337], [9.208, 6.385, 13.915], [8.124, 4.736, 21.555], [2.408, 9.194, 13.333], [8.639, 4.794, 18.841], [9.156, 2.28, 19.071], [1.512, 0.241, 17.388], [6.793, 0.973, 18.187], [3.774, 3.022, 18.262], [6.569, 9.267, 14.56], [2.864, 5.554, 13.34], [7.902, 7.341, 21.543], [10.142, 5.979, 20.485], [4.655, 9.712, 20.846], [2.013, 10.248, 14.806], [9.847, 7.624, 16.547], [9.946, 10.39, 15.494], [10.126, 9.54, 18.424], [7.556, 1.675, 19.658], [6.752, 10.135, 15.994], [0.966, 2.112, 14.358], [8.244, 6.118, 20.087]]}, "notes_on_the_results": {"note": "This is one small cell. Its step scatters from cell to cell by 0.6 to 1.2 V, depending on the layer, so only the mean of many is a prediction. A state's shares are as the DFT code divides it among the atoms, and another division would give other shares. In 25 of the 108 cells in the mean, cutting 3 bonds or fewer would part the two films. The other 83 have a mean shift of −0.36 ± 0.10 V."}, "run_times": ["melt and quench of 2 cells with the learned potential PET-MAD, 64 runs (192 atoms): 2,823 to 6,207 s each on 4 vCPUs (AMD EPYC, Intel Xeon).", "r²SCAN relaxation, 128 runs (192 atoms): 179 to 1,510 s each on 16 vCPUs (AMD EPYC, Intel Xeon).", "HSE06 single point, 4 runs (192 atoms): 663 to 1,367 s each on 16 vCPUs (AMD EPYC, Intel Xeon)."]}